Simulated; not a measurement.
{"film": "amorphous In–Ga–Zn oxide (In:Ga:Zn = 4:2:3)", "defect": "one H in an oxygen vacancy", "method": "Plane-wave PAW DFT in VASP 6.6.1, with the potentials In_d, Ga_d_GW, Zn, O and H, at 450 eV, in a periodic amorphous cell of about 72 metal atoms, made self-consistent at the one k-point (¼, ¼, ¼). Each run begins with a rough one in PBEsol, which in a charged cell gives a BRMIX warning, as it starts from neutral atoms. Every run is a single point at a structure that r²SCAN relaxed in our DFT code, in a cell that a learned potential had quenched. A defect's structure is a minimum from a search about one site. It needn't be the lowest there, nor its charge the stable one. The cell has one defect for about 100 O, and a uniform background cancels any charge. Its O are matched to the perfect film's by the least movement, which also names any vacant site, and a distance from the defect is from the nearest of that site and its H. r²SCAN and LAK are meta-GGAs, and HSE06 is a screened hybrid. A shift is a core electron's binding energy, as XPS sees it, less its element's mean in the perfect cell. An initial-state shift has no hole, and is that of the depth of r²SCAN's 1s level, for the metals too. A shift with the hole comes from the cost in total energy of taking an electron from one atom's O 1s, In 3d, Ga 2p or Zn 2p shell and out of the cell, while the valence electrons relax, without spin, and the atoms and the other core electrons are held. That cost less the 1s level's depth is set against its mean over eight O, or two atoms of that metal, drawn at random from the perfect cell, and the difference is added to the initial-state shift. A defect's cell is aligned with the perfect one on the levels of the half of the atoms that lie furthest from the defect. The atoms described are any hydroxyl's O, the nearest metal to any H on metal and, where electrons are trapped, the nearby metal or pair of metals whose spheres gain most s electrons in r²SCAN. Beside an H, those must also match the metals that hold the electrons in our DFT code. If that leaves no O or no metal, the most changed one is added, which is that within 4 Å whose 1s level the defect moves most, up or down. In, Ga and Zn count as bonded to O within 2.65, 2.35 and 2.5 Å, and to H within 2.45, 2.2 and 2.25, and H to O within 1.3.", "film's_making": "The film is modelled by 6 cubic, periodic and stoichiometric cells of 168 atoms, with no surface and no hydrogen of their own. A learned potential cooled each from a melt, at 10 K/ps from 1,900 to 700 K, at no pressure. 2 more of this film's cells were dropped for beginning to crystallise. r²SCAN relaxed the cells to zero pressure, though a cube keeps a shear stress of about 1 GPa, and aged them: it put a vacancy (neutral, and +2) or a proton at each O, or a hydride beside each metal atom, relaxed, undid that and relaxed again, and kept any form that was over 0.04 eV lower with no O–O or metal–metal bond. A wider search can still find lower ones. A sputtered or ALD film isn't made so, and its structure may differ.", "known_errors": "An initial-state shift can have the wrong sign beside a defect: in our first 450 or so defects, r²SCAN's hole added 0.4 to 1.0 eV at a hydroxyl, and took 0.3 to 1.0 eV from a metal with trapped electrons, 0.2 ± 0.1 from a hydride's metal and 0.1 ± 0.2 from an O beside a vacancy. Beside a charged defect that was alone, with no free carriers, the shifts would be roughly 0.2 eV higher for each positive charge and lower for each negative one, which can be 100% of them, and that isn't added. The few drawn atoms leave the zero of the shifts with a hole unsure by about 0.04 eV, or 8% of a shift of 0.5 eV. In five defects' cells, a cutoff of 600 eV or four k-points moved r²SCAN's shifts by at most 0.01 eV, or 2% of their mean size. Between gases, such shifts were within about 5% of those of PySCF with all electrons, though each metal had only two or three gases. No larger cell was tried, and no second code has repeated a film.", "lab_check": "Against hydroxyls' measured O 1s shifts in eight crystalline hydroxides and oxyhydroxides, r²SCAN's were 14% (0.16 eV) off on average, mostly too small, which passes our bar of 25%. LAK's and HSE06's were 12% off. In amorphous InGaZnO₄, ZnGa₂O₄ and ZnAl₂O₄, seven separations of O 1s from a metal's line, less the same in that metal's own oxide, were 92% (0.23 eV) off in r²SCAN, which misses that bar, though the sources themselves scatter by 0.1 to 0.3 eV. The shifts of metal–metal bonds in GaSe and InSe had the right sign and were 33% too small, but are too few for a test. No shift at a vacancy or a hydride was checked.", "series": "XPS shifts: single H atoms in oxygen vacancies in amorphous In–Ga–Zn oxide (In:Ga:Zn = 4:2:3)", "cell": {"name": "cell 5, site 72", "atoms_with_no_defect": "In32 Ga16 Zn24 O96", "side_Å": 12.91, "film's_density_g/cm³": 6.04}, "charge": "+1", "hydrogen_is": "H on metal", "metals_about_the_vacant_site_in_the_perfect_film": "In3", "atoms_within_4_Å_of_the_defect_or_described_below,_by_their_numbers_in_this_cell,_xyz_in_Å": "the vacant site: -0.42 1.09 0.11; H 167: 0.00 0.00 0.00; In 12: 1.57 0.91 -0.24; In 1: -0.74 -1.53 1.34; O 83: 0.89 2.97 -0.58; O 111: -2.19 -1.05 -0.12; In 11: -1.14 3.47 -0.23; Zn 67: -1.09 -1.76 -1.63; O 138: -2.54 2.28 -1.19; O 124: 0.82 -0.91 2.50; O 122: 2.69 -0.81 0.20; Zn 62: -2.79 0.42 -1.29; O 100: -0.96 1.49 2.99; O 116: 1.35 1.13 -2.48; O 120: 2.19 1.89 1.60; O 130: -1.57 -0.28 -2.80; In 18: 0.72 2.72 2.78; O 142: 0.55 -3.31 0.58; O 115: -0.45 4.10 1.69; O 75: 0.57 -2.57 -2.28; Ga 36: -0.07 0.49 -3.49; In 4: 0.87 3.26 -2.67; In 21: 2.88 -1.10 2.28", "atoms": [{"line": "O 1s of atom 142", "is": "the most changed O within 4 Å", "neighbours_(and_how_many_O_each_metal_has)": "Ga at 1.82 Å (4 O), Zn at 2.06 Å (4 O), Zn at 2.06 Å (4 O), In at 2.33 Å (5 O)", "from_the_defect_Å": 3.4, "in_the_perfect_film": "Ga at 1.78 Å (4 O), Zn at 1.95 Å (4 O), Zn at 1.97 Å (4 O)", "moved_from_there_Å": 0.15, "initial-state_shift_in_r²SCAN_eV": 0.77, "of_which_the_change_from_the_perfect_film_eV": 0.86, "shift_with_the_hole_eV": {"r²SCAN": 0.71, "LAK": 0.72, "HSE06": 0.74}}, {"line": "In 3d of atom 12", "is": "the nearest metal to an H on metal", "neighbours": "O at 2.11, 2.17, 2.19, 2.26 and 2.35 Å; H at 1.83 Å; nearest metal In at 3.03 Å", "from_the_defect_Å": 1.83, "in_the_perfect_film": "O at 2.10, 2.10, 2.17, 2.21, 2.21 and 2.32 Å; nearest metal In at 2.93 Å", "moved_from_there_Å": 0.16, "initial-state_shift_in_r²SCAN_eV": -0.09, "of_which_the_change_from_the_perfect_film_eV": 0.34, "shift_with_the_hole_eV": {"r²SCAN": -0.27, "LAK": -0.29, "HSE06": -0.3}}], "other_atoms_within_4_Å": {"columns": "the atom (and its neighbours), its distance from the defect in Å, its initial-state shift in r²SCAN, and the change in that from the perfect film, in eV", "rows": ["In 1 (5 O and 1 H, was 5 O) 2.16 0.81 0.41", "O 83 (In4) 2.40 -0.28 0.43", "O 111 (InZn3) 2.43 0.40 -0.12", "In 11 (5 O, was 6 O) 2.51 0.16 0.06", "Zn 67 (4 O) 2.64 0.40 0.14", "O 138 (In2Zn, was In2Zn2) 2.75 0.02 0.10", "O 124 (In3) 2.79 -0.11 0.07", "O 122 (In2Ga) 2.82 -0.19 -0.17", "Zn 62 (4 O) 2.83 -0.01 0.10", "O 100 (In3, was In4) 2.96 -0.11 -0.47", "O 116 (In2GaZn) 3.04 0.28 0.00", "O 120 (In3) 3.12 -0.37 0.11", "O 130 (GaZn3) 3.22 0.16 0.16", "In 18 (5 O) 3.33 0.12 -0.06", "O 115 (In2Ga) 3.41 0.15 0.03", "O 75 (In2Zn2) 3.48 0.07 0.12", "Ga 36 (4 O) 3.52 0.17 0.05", "In 4 (5 O) 3.76 0.24 0.11", "In 21 (5 O) 3.83 0.16 -0.06"]}, "initial-state_shifts_in_r²SCAN_of_the_cell's_95_O": {"mean_change_from_the_perfect_film_of_the_12_within_4_Å_eV": 0.09, "greatest_eV": {"here": 1.49, "at_the_same_sites_in_the_perfect_film": 1.41}, "number_over_+0.8_eV": {"here": 1, "at_the_same_sites_in_the_perfect_film": 3}}, "rough_addition_to_the_shifts_beside_the_defect_if_it_were_alone,_with_no_background_or_free_carriers,_as_a_point_charge_in_the_film's_calculated_static_permittivity_eV": 0.2, "mean_seconds_for_one_hole_on_16_vCPUs,_with_the_last_two_starting_from_r²SCAN's_orbitals": {"the start in PBEsol": 237, "r²SCAN": 393, "LAK": 472, "HSE06": 2938}, "run_times": ["r²SCAN ground state, with core levels and field gradients, in VASP, 2 runs (168 atoms): 657 to 746 s each on 16 vCPUs (AMD EPYC).", "single points with a core hole in r²SCAN, then LAK, then HSE06, in VASP, 2 runs (168 atoms): 3,686 to 4,396 s each on 16 vCPUs (AMD EPYC, Intel Xeon).", "LAK ground state, with core levels and field gradients, in VASP (168 atoms): 904 s on 16 vCPUs (AMD EPYC).", "HSE06 ground state, with core levels and field gradients, in VASP (168 atoms): 2,888 s on 16 vCPUs (AMD EPYC)."]}